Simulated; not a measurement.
{"formula": "Y5CuAl4", "space_group": "P4/mmm", "property": "Bader charges", "method": {"name": "r²SCAN, with Bader's analysis of the density", "program": "our DFT code", "known_error": "In our tests on over 100 crystals, our DFT code's and VASP's mean charges of an element differed by 0.01 e in the median, and by about 0.3 e at most, in perchlorates, where our DFT code's match a calculation with all the electrons."}, "notes": ["Sites are numbered by element in the order of the structure's list, and are given only where an element's atoms differ by 0.05 e or more.", "A Bader charge is not an oxidation state: in a salt it's usually smaller, and in an alloy it also counts how the atoms share the space.", "Our own script averages the atoms' charges, and gives any maximum of the density on a bond between two like atoms of a non-metal or metalloid to those atoms.", "Electrons between the atoms, as in an electride, count as an atom's unless the density has a maximum there."], "values": {"mean_charges_e": {"Y": 1.39, "Cu": -1.49, "Al": -1.36}, "charges_of_unlike_sites_e": {"Y1": 1.34, "Y2": 1.35, "Y3": 1.45, "Al1": -1.34, "Al2": -1.39}, "mean_basin_volumes_Å3": {"Y": 17.5, "Cu": 25.4, "Al": 29.1}}, "structure": {"cell": {"a": 3.552, "c": 18.19}, "sites": [["Y", "1a", 0, 0, 0], ["Y", "2g", 0, 0, 0.2028], ["Y", "2g", 0, 0, 0.407], ["Cu", "1d", 0.5, 0.5, 0.5], ["Al", "2h", 0.5, 0.5, 0.101], ["Al", "2h", 0.5, 0.5, 0.3047]], "relaxed_in": "r²SCAN", "starting_structure": "a calculated one from the Alexandria database"}, "ground_state": {"method": "r²SCAN", "program": "our DFT code", "energy_above_hull_meV_per_atom": 53, "magnetic_order": "none"}, "run_times": {"this_property": ["Our DFT code, r²SCAN single point with Bader charges (10 atoms, 392 k-points): 24 s on 4 vCPUs (AMD EPYC)."]}}